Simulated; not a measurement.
{"formula": "KBrO3", "space_group": "R3m", "property": "large polarons", "method": {"name": "r²SCAN, by Fröhlich's model and Feynman's solution of it, from the band masses, the Born charges and the vibrations at Γ", "program": "dft", "known_error": "In our tests on six simple semiconductors and halides, the electrons' coupling lay within 20% of the value that follows from measurements in five (listed by Devreese, arXiv:cond-mat/0004497) and was half of it in CuCl (whose measured phonon we took from memory), and holes, edges of d or f bands and compounds of Pb, Bi or Po weren't tested."}, "notes": ["Spin–orbit coupling is left out. Where an edge is made of the levels of Br, other than s levels, it can change that carrier's mass severalfold, and the other values change with the mass.", "Masses are in electron masses, at the polar phonons' energy from each band edge, and α is the Fröhlich coupling. The model leaves out short-range forces, which can trap a carrier whatever its α.", "Here k is in the reciprocal vectors of the cell that is given.", "The remaining notes are on the crystal's structure and ground state.", "The gap in r²SCAN is typically 20 to 30% too narrow, by our tests."], "caution": "Some of these results are doubtful; see the notes after them.", "values": {"electron_frohlich_coupling": 3.95, "electron_polaron_binding_meV": 132, "electron_polaron_mass_m_e": 2.0, "hole_frohlich_coupling": 5.64, "hole_polaron_binding_meV": null, "hole_polaron_mass_m_e": null, "mean_longitudinal_polar_phonon_meV": 32}, "structure": {"cell": {"a": 5.955, "c": 8.268}, "sites": [["K", "3a", 0, 0, 0], ["Br", "3a", 0, 0, 0.4918], ["O", "9b", 0.1468, 0.8532, 0.4081]], "relaxed_in": "r²SCAN", "starting_structure": "a measured one from the Crystallography Open Database"}, "ground_state": {"method": "r²SCAN", "program": "dft", "energy_above_hull_meV_per_atom": 145, "magnetic_order": "none"}, "notes_on_the_results": {"notes": ["ε∞ is 2.76 and ε₀ is 6.27, and 1/ε∞ − 1/ε₀, as a mean over directions, is 0.204. The longitudinal polar modes that screen most lie between 17 and 104 meV. One mean stands for them only roughly.", "Electrons, at the zone-boundary point k = (0, 0, 1.5): the conductivity mass is 0.78, and α uses ⟨√m⟩² = 0.76, over 2 bands. Summed over the polar modes, α is 3.95, and with a mean phonon of 32 meV the length √(ħ/2mω) is 12.6 Å. The polaron is bound by 132 meV, and its mass is 2.0. The bands' mixing, which is left out, would make the polaron heavier. By direction and band, the masses run from about 0.45 to 1.5 or more, so one mass stands for them only roughly.", "Holes, at the zone-boundary point k = (0, 0, 1.5): the conductivity mass is 1.5, and α uses ⟨√m⟩² = 1.6. Summed over the polar modes, α is 5.64, and with a mean phonon of 32 meV the length √(ħ/2mω) is 8.7 Å. The polaron is bound by 199 meV, and its mass is 11. The polaron's binding and mass count as no value, since so strongly coupled a carrier may well trap itself and hop, which a large polaron's model doesn't describe."]}, "run_times": {"this_property": ["r²SCAN DFPT Γ-point phonons, permittivity and Born charges with their ground state (5 atoms, 108 k-points, further k-points of its own for the field's response): 19 s on 4 vCPUs (AMD EPYC).", "r²SCAN single point with band energies (5 atoms, 108 k-points, bands at 56 k-points): 7 s on 4 vCPUs (AMD EPYC).", "Together these used 1.7 vCPU-minutes."]}}